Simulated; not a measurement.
{"formula": "VPd14Al", "space_group": "P4/mmm", "property": "relaxed structure and formation energy", "method": {"name": "r²SCAN", "program": "dft", "known_error": "On magnetic metals in our tests, it missed measured formation enthalpies by 0.08 eV per atom and volumes by 2% on average. Its competing phases and elements may have used any of our builds. Put on one zero, their energies agreed within 0.13 meV per atom in nine of ten, but about one magnetic run in fifty ended in another state."}, "notes": ["A learned potential took the relaxation's first steps, and DFT finished it. No distortion of lower symmetry was looked for, except any that an order of spins or orbitals brings, so the crystal may be unstable against one.", "The hull is built from a list of measured and predicted phases of these elements, in the same method. Most of those were relaxed by a learned potential and then loosely by DFT, which in a few left the potential's cell as it was.", "In our tests the cohesive energies of 22 transition metals missed by 0.4 eV per atom on average, and a compound carries its elements' errors in proportion.", "The states at the Fermi level are averaged over about 0.1 eV.", "A label such as Pd1 counts that element's sites, in the structure's order.", "The formation energy is relative to bcc V, fcc Pd (ferromagnetic in r²SCAN, unlike the real metal; the moments lower that metal by about 10 meV per Pd atom) and fcc Al.", "Our list of phases has no other structure of this formula, so none was compared.", "r²SCAN can give a metal moments that are too large, or that the real one lacks, and can choose the wrong order."], "structure": {"cell": {"a": 5.5, "c": 7.777}, "sites": [["V", "1a", 0, 0, 0], ["Pd", "1b", 0, 0, 0.5], ["Pd", "1d", 0.5, 0.5, 0.5], ["Pd", "2e", 0, 0.5, 0.5], ["Pd", "2f", 0, 0.5, 0], ["Pd", "8r", 0.2495, 0.2495, 0.2416], ["Al", "1c", 0.5, 0.5, 0]], "relaxed_in": "r²SCAN", "before_relaxation": {"source": "a calculated one from the Alexandria database", "space_group": "P4/mmm", "cell": {"a": 5.583, "c": 7.748}, "sites": [["V", "1a", 0, 0, 0], ["Pd", "1b", 0, 0, 0.5], ["Pd", "1d", 0.5, 0.5, 0.5], ["Pd", "2e", 0, 0.5, 0.5], ["Pd", "2f", 0, 0.5, 0], ["Pd", "8r", 0.249, 0.249, 0.2406], ["Al", "1c", 0.5, 0.5, 0]]}}, "values": {"formation_energy_eV_per_atom": -0.244, "energy_above_hull_meV_per_atom": 27, "cohesive_energy_eV_per_atom": 4.35, "band_gap_eV": 0.0, "states_at_fermi_level_per_eV_per_atom": 1.08, "unenhanced_sommerfeld_coefficient_mJ_per_K2_per_mol_of_atoms": 2.54, "density_g_per_cm3": 11.07, "volume_Å3_per_atom": 14.7, "magnetic_order": "ferromagnetic", "kind_of_order_is_decided_in_this_method": true, "net_moment_μB_per_formula_unit": 0.94, "dimensions_of_bonding": 3, "is_polar": false, "nearest_neighbours_Å": {"Pd–Pd": 2.7, "V–Pd": 2.7, "Pd–Al": 2.71}, "neighbours": {"V": "12 Pd (8 at 2.70 and 4 at 2.75 Å) [cuboctahedron]", "Pd1, Pd2 and Pd3": "12 Pd at 2.75 to 2.80 Å [cuboctahedron]", "Pd4": "8 Pd at 2.70 Å, 2 V at 2.75 Å and 2 Al at 2.75 Å [cuboctahedron]", "Pd5": "1 V at 2.70 Å, 10 Pd at 2.70 to 2.80 Å and 1 Al at 2.71 Å [cuboctahedron]", "Al": "12 Pd (8 at 2.71 and 4 at 2.75 Å) [cuboctahedron]"}, "shortest_distances_of_other_pairs_Å": {"V–Al": 3.89}, "lowest_mixture_of_other_formulas": [{"formula": "VPd8", "space_group": "I4/mmm", "share_of_atoms": 0.5, "formation_energy_eV_per_atom": -0.173, "structure_is_by_analogy": true}, {"formula": "Pd5Al", "space_group": "Pnma", "share_of_atoms": 0.375, "formation_energy_eV_per_atom": -0.463, "structure_is_from": "the Materials Project"}, {"formula": "VPd17", "space_group": "C2/m", "share_of_atoms": 0.125, "formation_energy_eV_per_atom": -0.088, "structure_is_from": "our own calculations"}], "energy_above_that_mixture_meV_per_atom": 27}, "run_times": {"relaxation_and_ground_state": ["The learned potential PET-OMat, first guess at the structure, which DFT may not use (16 atoms): 7 s on 4 vCPUs (AMD EPYC).", "r²SCAN single point, 4 runs (16 atoms): from 27 s (36 k-points, spin-polarised) to 62 s (200 k-points, spin-polarised, light settings) on 4 vCPUs (Intel Xeon), summing to 3.1 min.", "r²SCAN single point, 13 runs (spin-polarised): from 15 s (16 atoms, 256 k-points, light settings) to 10 min (64 atoms, 288 k-points) on 16 vCPUs, summing to 26 min.", "r²SCAN relaxation (16 atoms, 150 k-points, spin-polarised, 5 steps): 18 s on 16 vCPUs (Intel Xeon).", "r²SCAN single point with band energies (16 atoms, 1,152 k-points, bands at 100 k-points, spin-polarised): 87 s on 16 vCPUs (Intel Xeon).", "Together these used 7.6 vCPU-hours."]}}